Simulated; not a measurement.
{"formula": "SrNiRh", "space_group": "Imma", "property": "Bader charges", "method": {"name": "r²SCAN, with Bader's analysis of the density", "program": "our DFT code", "known_error": "In our tests on over 100 crystals, our DFT code's and VASP's mean charges of an element differed by 0.01 e in the median, and by about 0.3 e at most, in perchlorates, where our DFT code's match a calculation with all the electrons."}, "notes": ["A Bader charge is not an oxidation state: in a salt it's usually smaller, and in an alloy it also counts how the atoms share the space.", "Our own script averages the atoms' charges, and gives any maximum of the density on a bond between two like atoms of a non-metal or metalloid to those atoms.", "Electrons between the atoms, as in an electride, count as an atom's unless the density has a maximum there."], "caution": "The crystal's structure or ground state is in some doubt; see the notes after the results.", "structure": {"cell": {"a": 5.223, "b": 5.474, "c": 7.465}, "sites": [["Sr", "4e", 0, 0.25, 0.6244], ["Ni", "4c", 0.25, 0.25, 0.25], ["Rh", "4a", 0, 0, 0]], "relaxed_in": "r²SCAN", "starting_structure": "a calculated one from the Alexandria database"}, "values": {"mean_charges_e": {"Sr": 1.24, "Ni": -0.36, "Rh": -0.88}, "mean_basin_volumes_Å3": {"Sr": 16.5, "Ni": 16.0, "Rh": 20.9}}, "ground_state": {"method": "r²SCAN", "program": "our DFT code", "energy_above_hull_meV_per_atom": 36, "magnetic_order": "antiferromagnetic", "kind_of_order_is_decided_in_this_method": false}, "notes_on_the_results": {"notes": ["The remaining notes are on the crystal's structure and ground state.", "The magnetic order is undecided, since the lowest states are too close to rank with confidence. DFT often gives a metal weak moments that the real one lacks, so this one's may not be real."]}, "run_times": {"this_property": ["Our DFT code, r²SCAN single point with Bader charges (12 atoms, 400 k-points, spin-polarised): 31 s on 16 vCPUs (AMD EPYC)."]}}